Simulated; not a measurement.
{"formula": "BaV2SiO8", "space_group": "P-3", "property": "spin–orbit splittings at the band edges", "method": {"name": "r²SCAN with spin–orbit coupling", "program": "dft", "known_error": "In our tests on 11 semiconductors with no atom heavier than tellurium, r²SCAN's split-off energies were typically 5% under the measured ones (in Carrier and Wei, arXiv:cond-mat/0403409), while its gaps are usually too narrow, and its spin splittings have had only one test against measurement (Sakano et al., arXiv:1205.3005)."}, "notes": ["The bands, and so the gap, were made self-consistent with spin–orbit coupling, with no atom moved.", "The crystal has an inversion, which with time reversal keeps every level twofold, so no band's spins are split.", "Coordinates of k are in the reciprocal axes of the conventional cell.", "The remaining notes are on the crystal's structure and ground state.", "In our tests on thirteen oxides of pentavalent V, the gap in r²SCAN was from 13% narrower than the measured one to 30% wider, and more often wider."], "structure": {"cell": {"a": 5.181, "c": 7.133}, "sites": [["Ba", "1a", 0, 0, 0], ["V", "2d", "1/3", "2/3", 0.285], ["Si", "1b", 0, 0, 0.5], ["O", "2d", "1/3", "2/3", 0.0532], ["O", "6g", 0.0841, 0.3065, 0.3522]], "relaxed_in": "r²SCAN", "starting_structure": "a calculated one from the Alexandria database"}, "values": {"r²SCAN_gap_without_the_coupling_eV": 3.67, "r²SCAN_gap_with_the_coupling_eV": 3.66, "valence_top_at": "A", "conduction_bottom_at": "near k = (0.67, −0.33, 0.12)", "valence_spin_splitting_meV": 0, "valence_spin_splitting_coefficient_α_eV_Å": 0, "conduction_spin_splitting_meV": 0, "conduction_spin_splitting_coefficient_α_eV_Å": 0}, "ground_state": {"method": "r²SCAN", "program": "dft", "energy_above_hull_meV_per_atom": 36, "magnetic_order": "none"}, "notes_on_the_results": {"notes": ["Without the coupling, the valence edge at A has three levels within 115 meV. With it, the second pair of levels there lies 107 meV lower than the first, and the third 124 meV lower. The closest fit to one threefold level has a split-off energy of 24 meV. That doesn't count as a value, since unrelated levels can fit so small an energy by chance.", "Without the coupling, the conduction edge isn't a threefold level that lies clear of the other bands, so it gets no split-off energy."]}, "run_times": {"this_property": ["r²SCAN+SOC single point with band energies (12 atoms, 72 k-points, with a search for the band edges over many further k-points): 11 s on 16 vCPUs (AMD EPYC)."]}}